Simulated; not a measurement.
{"formula": "RbK2AgBr4", "space_group": "Cmcm", "property": "band gap", "method": {"name": "HSE06, without phonons or spin–orbit coupling, but for the values that name the coupling", "program": "dft"}, "structure": {"cell": {"a": 4.565, "b": 15.24, "c": 15.799}, "sites": [["Rb", "4c", 0, 0.1168, 0.25], ["K", "8f", 0, 0.3682, 0.0554], ["Ag", "4c", 0, 0.8486, 0.25], ["Br", "4a", 0, 0, 0], ["Br", "4c", 0, 0.445, 0.25], ["Br", "8f", 0, 0.2696, 0.6236]], "relaxed_in": "r²SCAN+rVV10", "starting_structure": "a calculated one from the Alexandria database"}, "values": {"band_gap_eV": 4.22, "gap_type": "direct", "valence_top_at": "Γ", "conduction_bottom_at": "Γ", "least_direct_gap_eV": 4.22, "band_gap_with_spin_orbit_eV": 4.16}, "ground_state": {"method": "r²SCAN+rVV10", "program": "dft", "energy_above_hull_meV_per_atom": 25, "band_gap_eV": 3.41, "magnetic_order": "none"}, "notes_on_the_results": {"notes": ["The gap with spin–orbit coupling is HSE06's, less the 0.06 eV that the coupling takes from the gap in r²SCAN on this structure."], "on_the_method": {"known_error": "In our tests on ten ionic halides to which it gave 4 to 6 eV, HSE06 was 1.1 to 2.6 eV narrower than the measured band gap."}}, "run_times": {"this_property": ["HSE06 single point with band energies (16 atoms, 12 k-points, bands at 3 k-points): 26 s on 16 vCPUs (Intel Xeon).", "r²SCAN single point, 2 runs (16 atoms): 9 s (24 k-points) and 15 s (80 k-points) on 4 vCPUs (AMD EPYC).", "r²SCAN single point with band energies (16 atoms, 24 k-points, bands at 28 k-points): 14 s on 16 vCPUs (Intel Xeon).", "r²SCAN single point with band energies (16 atoms, 24 k-points, bands at 4 k-points): 9 s on 4 vCPUs (AMD EPYC).", "r²SCAN+SOC single point with band energies (16 atoms, 24 k-points, with a search for the band edges over many further k-points): 23 s on 16 vCPUs (Intel Xeon).", "Together these used 19 vCPU-minutes.", "Of these, the runs added for a study of the band edges with spin–orbit coupling (methods run: r²SCAN, r²SCAN+SOC) used 12 vCPU-minutes.", "A calculation may also rest on runs that weren't added for it."]}}